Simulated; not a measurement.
{"formula": "BaAg2PdF6", "space_group": "C2/m", "property": "point defect", "of": {"defect": "F vacancy", "site": ["F", "4e", 0.25, 0.25, 0]}, "method": {"name": "HSE06 supercell at one k-point, with the atoms held where r²SCAN left them after a search in PBEsol, and corrected for its size", "program": "VASP 6.6.1, with our DFT code for the band gap and the permittivities, and pydefect 0.10.1 for the correction", "known_error": "Seven anion vacancies' levels were 0.5 eV from measured ones on average."}, "notes": ["In such a compound of Pd, HSE06's gap may be too wide as well as too narrow, and the levels' depths err with it.", "The remaining notes are on the crystal's structure and ground state.", "r²SCAN puts Cu's and Ag's filled d levels too high, so such a compound's gap is typically 1 to 2 eV too narrow, and can close."], "caution": "Some of these results are doubtful; see the notes after them.", "structure": {"cell": {"a": 9.145, "b": 5.772, "c": 6.689, "beta": 114.13}, "sites": [["Ag", "4i", 0.213, 0, 0.6998], ["Ba", "2a", 0, 0, 0], ["Pd", "2d", 0, 0.5, 0.5], ["F", "4e", 0.25, 0.25, 0], ["F", "8j", 0.0815, 0.2552, 0.3659]], "relaxed_in": "r²SCAN", "starting_structure": "a calculated one from the Alexandria database"}, "values": {"host_band_gap_eV": 3.29, "stable_charges": [1, 0], "transition_levels": [{"charges": "+1/0", "above_valence_band_eV": 2.42, "below_conduction_band_eV": 0.87}]}, "ground_state": {"method": "r²SCAN", "program": "our DFT code", "energy_above_hull_meV_per_atom": 66, "magnetic_order": "none"}, "notes_on_the_results": {"notes": ["Charges from +1 to −1 were calculated, in a supercell of 60 atoms whose images lie 9.9 Å apart. There, at one mean-value k-point, away from Γ, VASP relaxed six defect structures with PBEsol, and then, with r²SCAN, the best at each charge that the defect held. A relaxation stops, often at its first step in the second functional, once it is predicted to gain under 4 meV more in the first or 8 meV in the second, and that gain is counted. One that runs out of steps may have up to 50 meV left. The size correction (after Kumagai and Oba) uses a static permittivity of 6.7 to 9.4 by axis. Of two sites it is on the one that is lowest at a charge of +1, by 1.20 eV in PBEsol. Its other charges were started only there, and on another site its levels may differ.", "VASP then ran HSE06 on two of the defect's structures and on the perfect cell, with the atoms held. Those are the states that were stable in r²SCAN or might become so, and the hybrid hasn't tested any other charge. The valence-band top is the perfect cell's highest level, moved by r²SCAN's step from its k-point to the true top, and the gap of 3.3 eV is HSE06's by our DFT code.", "As the Fermi level rises through the gap, the defect's charge goes from +1 to 0. (+1/0) lies 2.42 eV above the valence-band top and 0.87 eV below the conduction-band bottom. No negative state was found to be stable in the gap.", "Counting from the valence-band top, the study from r²SCAN's energies, in the same gap, has (+1/0) not settled.", "At a charge of +1, its 2 nearest Ag (at first 2.38 Å away) move about 0.15 Å outwards, its 2 nearest Ba (at first 2.70 Å away) move about 0.15 Å outwards, and its 2 nearest F (at first 2.89 Å away) move about 0.45 Å inwards. At a charge of 0, with one unpaired electron and 82% of the atoms' spin on one Pd, its 2 nearest Ag (at first 2.38 Å away) move about 0.25 Å outwards, its 2 nearest Ba (at first 2.70 Å away) move about 0.15 Å outwards, and its 2 nearest F (at first 2.89 Å away) move about 0.45 Å inwards.", "At a charge of 0, HSE06 leaves a force of 1.4 eV/Å, net of any in the perfect cell, on an atom, so that state might gain up to some tenths of an eV by relaxing.", "Not every starting structure settled in the search for a distortion that traps an electron at a charge of +1, so a lower state at a charge of 0 may have been missed."]}, "run_times": {"this_property": ["Our DFT code, r²SCAN single point (10 atoms, 60 k-points): 12 s on 4 vCPUs (Intel Xeon).", "Our DFT code, HSE06 single point with band energies (10 atoms, 60 k-points, bands at 3 k-points): 2.1 min on 16 vCPUs (Intel Xeon).", "Our DFT code, r²SCAN single point with band energies (10 atoms, 144 k-points, bands at 4 k-points): 13 s on 4 vCPUs (Intel Xeon).", "Our DFT code, r²SCAN DFPT Γ-point phonons, permittivity and Born charges with their ground state (10 atoms, 96 k-points, further k-points of its own for the field's response): 77 s on 16 vCPUs (Intel Xeon).", "pydefect, finite-size charge corrections, 9 runs: 1 to 3 s each on 4 vCPUs, summing to 18 s.", "Its runs, timed or not, include those on the perfect crystal, and the semilocal search for the defect's structures."]}}